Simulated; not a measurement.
{"material": "amorphous SiO₂/largely crystalline HfO₂ with an oxide layer of 75% Y and 25% La", "family": "dipole layers between amorphous silica and largely crystalline hafnia", "design": {"dopant": "Y", "codopant": "La", "share": 25}, "added_cations_1e14_per_cm2": {"La": 1.81, "Y": 5.44}, "method": "Learned potentials made this structure. NEP89 quenched the two films, and PET-MAD relaxed them, and then, with every mass set to 25 u, melted the middle of the stack at 5000 K, held it at 3200 K for 4.5 ps, cooled it to 1400 K in 9 ps and then to 100 K, and relaxed it. r²SCAN at 500 eV (PAW, Γ point, dipole correction) then relaxed it for up to 12 steps, towards 0.12 eV/Å. Atoms tagged 0 stayed where the potentials put them, and those tagged 2 moved as one body. The undoped stacks' and crystalline oxides' values were calculated beforehand in the DFT code, with the same PAW files. A threshold shift is the vacuum step of a blank, which is the same stack with a layer of HfO₂, less this stack's.", "check_against_measurements": "This method missed its check: for six elements, differences between mean shifts were 0.32 V off, where 0.25 was allowed and predicting no change gives 0.44. That supports a large change's direction, and not its size. The other quantities are unchecked. Measured with Y alone, in other stacks: −0.14 V for 0.1 nm of its oxide, and −0.22 V for 0.7 nm (Zheng et al., IEEE Transactions on Electron Devices, 2022).", "limits": "There is no silicon channel, gate metal or fixed charge, and the layer was put at the interface by hand. The potentials have no explicit long-range electrostatics. PET-MAD's energies favour large dipoles more than r²SCAN's do, so it probably exaggerates differences between layers. The slab's free faces can set its gap. The melt's height is fixed by an assumed volume for each oxide, which the added thickness mostly repeats.", "note": "This is one small glass. Its step scatters from glass to glass by 0.6 to 1.2 V, depending on the layer, so only the mean of many is a prediction. A state's shares are as the DFT code divides it among the atoms, and another division would give other shares.", "zero_of_the_shifts": "The blank only adds HfO₂ to HfO₂, which should shift nothing, yet its vacuum step lies 0.26 ± 0.05 V from that of the stack with no layer, for an unknown cause. So the zero of these shifts is unsure by about that much, and those from the blank were mostly more negative than the measured ones.", "threshold_shift_of_all_cells_V": {"mean": -0.357, "standard_error": 0.072, "cells": 128, "mean_from_the_stack_with_no_layer": -0.092}, "r2SCAN": {"vacuum_step_hafnia_less_silica_eV": -1.53, "slab_gap_eV": 3.829, "highest_filled_state_shares": {"Si": 0.0, "O": 0.93, "Hf": 0.02, "Y": 0.01, "La": 0.03}, "lowest_empty_state_shares": {"Si": 0.0, "O": 0.39, "Hf": 0.61, "Y": 0.0, "La": 0.0}, "threshold_shift_V": -0.387, "largest_force_left_eV_per_angstrom": 0.119, "dopants": {"La": {"effective_coordination_number": 5.29, "oxygen_bond_angstrom": 2.406, "share_of_its_oxygens_on_Si": 0.5, "share_of_its_oxygens_on_Hf": 0.5}, "Y": {"effective_coordination_number": 5.34, "oxygen_bond_angstrom": 2.268, "share_of_its_oxygens_on_Si": 0.29, "share_of_its_oxygens_on_Hf": 0.71}}, "Si_O_Si_bridges": 44, "oxygens_on_one_Si": 8, "O_O_bonds": 0}, "structure_from_the_learned_potentials": {"cell_angstrom": [10.5, 10.5, 29.0], "elements": "Si Si O O Si O Si O O O O O Si O O O Si O O O O Si O O Si O O O O O Si O O O O O O Si O O Si O O O Si O O O O O O Si O Si O O O Si O Si Si O Si Si Si Si Si O Si O Si O O O O Hf O Hf O O Hf O O Hf Hf Hf O Hf Hf O Hf O O O O O O O O Hf Hf O O O Hf Hf O Hf O O O O O Hf O O Hf Hf O O O Hf O O O O O Hf O O O Hf Hf O O O O Hf Hf Hf O O O O Y O O O O Y O Y La Y Y O O La O O O O Y O", "tags": "11101100101010010100111100111001100011101110011100100000011110100000011022212222111112112111122221212221221222112112221111211121112221221121212111111111111111111111", "positions_angstrom": [[10.02, 7.323, 11.542], [0.782, 4.71, 11.237], [9.415, 7.558, 10.014], [8.092, 8.083, 7.682], [0.256, 3.001, 8.95], [8.934, 6.913, 12.614], [3.524, 4.917, 7.708], [3.116, 3.634, 6.763], [1.576, 9.73, 10.108], [4.098, 6.416, 5.216], [4.425, 3.042, 11.322], [0.769, 2.7, 5.787], [0.511, 10.02, 11.381], [2.774, 8.664, 6.186], [2.64, 6.227, 7.349], [7.779, 1.531, 9.515], [5.498, 5.743, 5.848], [0.465, 4.437, 9.641], [1.29, 6.825, 5.26], [4.812, 10.078, 5.78], [4.063, 8.522, 10.371], [4.365, 4.467, 10.457], [4.13, 5.881, 11.209], [3.544, 0.678, 10.711], [6.309, 0.128, 5.974], [5.06, 5.32, 7.354], [8.051, 4.049, 13.901], [2.152, 4.044, 11.673], [3.346, 4.429, 9.216], [6.863, 2.955, 7.417], [2.055, 2.389, 6.743], [5.195, 1.897, 9.189], [1.129, 0.511, 12.472], [10.346, 6.828, 7.601], [1.585, 2.335, 8.301], [8.13, 5.674, 8.695], [9.46, 10.417, 10.965], [4.164, 7.759, 14.185], [3.823, 9.335, 14.328], [6.619, 6.899, 5.792], [8.889, 1.404, 10.673], [10.28, 2.06, 10.146], [7.864, 4.804, 11.291], [3.594, 10.123, 8.215], [2.75, 7.057, 5.955], [0.757, 6.295, 11.373], [5.863, 4.526, 9.796], [5.062, 7.659, 12.748], [6.418, 1.572, 5.215], [9.166, 7.465, 5.36], [5.164, 7.156, 15.32], [3.431, 10.082, 6.609], [10.021, 4.987, 5.85], [7.791, 7.989, 6.075], [2.642, 0.963, 6.245], [6.151, 4.342, 5.241], [6.517, 0.387, 7.559], [4.897, 7.317, 11.148], [0.318, 8.614, 12.141], [3.176, 9.816, 9.797], [4.945, 1.572, 10.736], [9.66, 3.036, 7.77], [7.116, 5.52, 10.034], [9.029, 7.041, 8.521], [10.364, 6.546, 5.99], [6.956, 3.012, 5.784], [6.589, 1.735, 8.445], [8.534, 3.008, 5.388], [9.867, 3.431, 6.195], [5.964, 0.842, 11.662], [8.586, 3.813, 12.398], [7.341, 9.453, 5.522], [6.105, 7.449, 23.779], [8.497, 9.198, 21.772], [3.297, 0.448, 23.727], [5.45, 3.926, 17.955], [5.776, 2.198, 21.968], [9.914, 0.444, 22.257], [6.104, 0.449, 23.779], [3.247, 9.199, 21.77], [0.427, 7.331, 18.389], [10.247, 9.939, 15.721], [6.838, 2.226, 17.925], [3.038, 1.959, 19.708], [0.294, 4.027, 18.019], [7.248, 9.198, 23.357], [1.747, 5.431, 18.468], [8.246, 2.24, 19.552], [4.663, 7.448, 22.252], [4.621, 9.176, 18.095], [5.738, 0.437, 18.23], [7.362, 9.065, 14.157], [9.891, 9.078, 18.213], [5.776, 5.698, 21.967], [3.247, 2.199, 21.77], [0.855, 0.445, 23.783], [3.247, 5.701, 21.77], [1.499, 2.565, 18.651], [8.545, 3.949, 23.731], [8.311, 5.714, 19.706], [2.0, 5.695, 23.357], [6.104, 3.949, 23.781], [0.525, 9.197, 21.969], [9.428, 2.436, 17.739], [7.25, 5.697, 23.358], [2.0, 2.196, 23.357], [1.491, 7.63, 16.719], [7.249, 2.197, 23.358], [0.855, 3.946, 23.785], [3.295, 3.948, 23.726], [7.29, 7.412, 19.279], [3.941, 3.802, 16.417], [8.496, 2.199, 21.773], [3.375, 9.153, 19.662], [4.491, 7.445, 20.213], [3.296, 7.448, 23.728], [9.912, 7.446, 22.258], [4.664, 3.949, 22.253], [3.727, 1.857, 14.098], [9.624, 3.904, 20.071], [7.01, 4.186, 19.516], [3.321, 5.882, 19.665], [0.524, 5.696, 21.971], [2.044, 0.146, 19.357], [4.525, 5.856, 18.037], [9.692, 7.427, 20.183], [0.524, 2.196, 21.972], [3.576, 1.812, 16.061], [4.073, 3.946, 19.987], [7.135, 0.453, 19.785], [0.856, 7.446, 23.782], [2.001, 9.195, 23.356], [9.912, 3.946, 22.258], [9.597, 5.751, 18.12], [8.546, 7.448, 23.732], [8.546, 0.447, 23.73], [4.287, 2.023, 18.167], [8.38, 9.256, 19.561], [4.664, 0.45, 22.254], [8.342, 9.534, 15.825], [5.775, 9.199, 21.967], [9.619, 0.591, 19.966], [8.496, 5.7, 21.772], [2.1, 0.519, 16.383], [2.639, 5.617, 16.193], [2.011, 7.651, 19.593], [7.272, 9.63, 17.64], [2.75, 6.99, 14.363], [10.178, 4.062, 12.251], [1.652, 9.146, 15.106], [6.722, 4.627, 16.648], [6.068, 7.51, 17.396], [7.357, 6.642, 14.156], [7.996, 2.954, 15.975], [2.496, 2.109, 12.411], [4.489, 0.426, 20.137], [7.737, 0.96, 15.324], [5.877, 0.263, 13.904], [5.195, 0.72, 16.203], [6.375, 6.958, 10.494], [0.905, 4.257, 16.195], [8.376, 2.242, 11.964], [0.434, 0.572, 17.877], [7.943, 7.515, 16.17]]}, "structure_after_r2SCAN": {"cell_angstrom": [10.5, 10.5, 29.0], "elements": "Si Si O O Si O Si O O O O O Si O O O Si O O O O Si O O Si O O O O O Si O O O O O O Si O O Si O O O Si O O O O O O Si O Si O O O Si O Si Si O Si Si Si Si Si O Si O Si O O O O Hf O Hf O O Hf O O Hf Hf Hf O Hf Hf O Hf O O O O O O O O Hf Hf O O O Hf Hf O Hf O O O O O Hf O O Hf Hf O O O Hf O O O O O Hf O O O Hf Hf O O O O Hf Hf Hf O O O O Y O O O O Y O Y La Y Y O O La O O O O Y O", "tags": "11101100101010010100111100111001100011101110011100100000011110100000011022212222111112112111122221212221221222112112221111211121112221221121212111111111111111111111", "positions_angstrom": [[9.971, 7.327, 11.534], [0.838, 4.789, 11.158], [9.396, 7.592, 10.003], [8.092, 8.083, 7.682], [0.265, 3.022, 8.934], [8.904, 6.852, 12.592], [3.524, 4.917, 7.708], [3.116, 3.634, 6.763], [1.573, 9.696, 10.116], [4.098, 6.416, 5.216], [4.402, 3.045, 11.268], [0.769, 2.7, 5.787], [0.518, 9.992, 11.382], [2.774, 8.664, 6.186], [2.64, 6.227, 7.349], [7.811, 1.56, 9.487], [5.498, 5.743, 5.848], [0.486, 4.475, 9.584], [1.29, 6.825, 5.26], [4.812, 10.078, 5.78], [4.079, 8.54, 10.315], [4.315, 4.511, 10.484], [4.167, 5.947, 11.224], [3.51, 0.7, 10.661], [6.309, 0.128, 5.974], [5.06, 5.32, 7.354], [8.094, 4.19, 13.751], [2.245, 4.181, 11.573], [3.33, 4.474, 9.217], [6.863, 2.955, 7.417], [2.055, 2.389, 6.743], [5.157, 1.928, 9.105], [1.22, 0.406, 12.514], [10.346, 6.828, 7.601], [1.585, 2.335, 8.301], [8.13, 5.674, 8.695], [9.496, 10.458, 10.96], [4.238, 8.092, 13.983], [3.981, 9.682, 14.08], [6.619, 6.899, 5.792], [8.912, 1.433, 10.65], [10.322, 2.093, 10.158], [7.957, 4.783, 11.144], [3.594, 10.123, 8.215], [2.75, 7.057, 5.955], [0.752, 6.36, 11.323], [5.825, 4.54, 9.822], [5.194, 7.807, 12.637], [6.418, 1.572, 5.215], [9.166, 7.465, 5.36], [5.087, 7.463, 15.219], [3.431, 10.082, 6.609], [10.021, 4.987, 5.85], [7.791, 7.989, 6.075], [2.642, 0.963, 6.245], [6.151, 4.342, 5.241], [6.517, 0.387, 7.559], [4.952, 7.365, 11.081], [0.242, 8.621, 12.167], [3.171, 9.815, 9.78], [4.906, 1.6, 10.648], [9.66, 3.036, 7.77], [7.097, 5.515, 9.985], [9.029, 7.041, 8.521], [10.364, 6.546, 5.99], [6.956, 3.012, 5.784], [6.589, 1.735, 8.445], [8.534, 3.008, 5.388], [9.867, 3.431, 6.195], [6.0, 0.856, 11.462], [8.663, 3.874, 12.288], [7.341, 9.453, 5.522], [6.167, 7.954, 23.442], [8.56, 9.703, 21.435], [3.36, 0.953, 23.39], [5.518, 4.398, 17.57], [5.838, 2.704, 21.631], [9.976, 0.95, 21.92], [6.167, 0.954, 23.443], [3.31, 9.704, 21.433], [0.491, 7.802, 18.022], [10.338, 10.3, 15.4], [6.928, 2.685, 17.688], [3.102, 2.477, 19.37], [0.364, 4.507, 17.656], [7.311, 9.703, 23.02], [1.803, 5.911, 18.136], [8.363, 2.696, 19.251], [4.725, 7.953, 21.916], [4.617, 9.724, 17.762], [5.812, 0.931, 17.974], [7.441, 9.25, 14.049], [9.895, 9.543, 17.832], [5.838, 6.203, 21.63], [3.309, 2.704, 21.433], [0.918, 0.95, 23.446], [3.309, 6.206, 21.434], [1.587, 3.059, 18.284], [8.608, 4.454, 23.394], [8.395, 6.216, 19.371], [2.063, 6.2, 23.021], [6.167, 4.454, 23.444], [0.588, 9.702, 21.633], [9.525, 2.87, 17.43], [7.312, 6.202, 23.021], [2.062, 2.701, 23.02], [1.53, 8.086, 16.357], [7.312, 2.702, 23.021], [0.917, 4.451, 23.448], [3.358, 4.453, 23.389], [7.336, 7.915, 19.082], [3.979, 4.261, 16.048], [8.559, 2.704, 21.436], [3.4, 9.66, 19.338], [4.551, 7.947, 19.851], [3.359, 7.954, 23.392], [9.975, 7.951, 21.921], [4.726, 4.454, 21.916], [3.784, 2.13, 13.809], [9.68, 4.394, 19.751], [7.066, 4.764, 19.09], [3.378, 6.365, 19.33], [0.587, 6.201, 21.634], [2.104, 0.65, 19.0], [4.605, 6.284, 17.738], [9.787, 7.934, 19.842], [0.587, 2.702, 21.636], [3.653, 2.264, 15.751], [4.11, 4.43, 19.684], [7.21, 0.935, 19.53], [0.919, 7.951, 23.445], [2.064, 9.7, 23.02], [9.975, 4.451, 21.922], [9.672, 6.225, 17.781], [8.608, 7.954, 23.395], [8.608, 0.952, 23.393], [4.365, 2.532, 17.851], [8.438, 9.725, 19.255], [4.727, 0.955, 21.918], [8.465, 9.785, 15.658], [5.837, 9.704, 21.63], [9.705, 1.077, 19.636], [8.559, 6.205, 21.436], [2.153, 0.989, 16.0], [2.693, 6.084, 15.833], [2.075, 8.146, 19.221], [7.289, 10.058, 17.422], [2.775, 7.409, 14.008], [10.276, 4.055, 12.172], [1.701, 9.598, 14.657], [6.754, 4.941, 16.166], [6.015, 8.036, 17.269], [7.334, 6.754, 14.222], [8.046, 3.179, 15.732], [2.417, 2.186, 12.266], [4.546, 0.931, 19.81], [7.869, 1.173, 15.153], [6.029, 0.518, 13.731], [5.321, 1.262, 15.934], [6.404, 6.976, 10.414], [0.962, 4.724, 15.849], [8.418, 2.273, 11.952], [0.522, 1.025, 17.497], [7.924, 7.816, 16.141]]}, "run_times": ["melt and quench of 2 cells with the learned potential PET-MAD, 64 runs (164 atoms): 2,254 to 5,238 s each on 4 vCPUs (AMD EPYC, Intel Xeon).", "r²SCAN relaxation, 128 runs (164 atoms): 128 to 759 s each on 16 vCPUs (AMD EPYC, Intel Xeon).", "HSE06 single point, 4 runs (164 atoms): 476 to 512 s each on 16 vCPUs (AMD EPYC)."]}